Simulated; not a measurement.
{"formula": "CdZnTeSe", "space_group": "P3m1", "property": "refractive index and optical absorption", "method": {"name": "r²SCAN+rVV10 by independent particles, moved to HSE06's gap, without excitons, local fields, phonons or spin–orbit coupling", "program": "dft", "known_error": "In our tests on 54 crystals with direct gaps over 1.2 eV, it missed the refractive index measured below the gap by 3% on average, while Abbe numbers were about a quarter too high, and absorption near the edge was often only half the measured."}, "notes": ["The remaining notes are on the crystal's structure and ground state.", "The ground state's two gaps alone don't show whether spin–orbit coupling has inverted the bands.", "With spin–orbit coupling a gap in r²SCAN+rVV10 is usually too narrow, unless the bands are inverted, so it needn't be nearer the real one than the gap without."], "caution": "Some of these results are doubtful; see the notes after them.", "structure": {"cell": {"a": 4.268, "c": 7.159}, "sites": [["Cd", "1a", 0, 0, 0], ["Zn", "1b", "1/3", "2/3", 0.4616], ["Te", "1b", "1/3", "2/3", 0.8285], ["Se", "1a", 0, 0, 0.3667]], "relaxed_in": "r²SCAN+rVV10", "starting_structure": "a calculated one from the Alexandria database"}, "values": {"refractive_index_at_long_wavelengths": 2.66, "electronic_permittivity": 7.09, "refractive_index_at_589_nm": 2.78, "refractive_index_at_589_nm_by_polarisation": {"across c": 2.72, "along c": 2.92}, "birefringence_at_long_wavelengths": 0.056, "birefringence_at_589_nm": 0.202, "abbe_number": null, "onset_of_direct_absorption_at_1_per_μm_eV": 0.83, "onset_above_band_gap_eV": 0.05, "onset_of_direct_absorption_at_10_per_μm_eV": 3.2, "direct_absorption_at_589_nm_per_μm": 3.1, "efficiency_of_an_ideal_solar_cell_0.5_μm_thick_by_direct_absorption_percent": 21.0}, "ground_state": {"method": "r²SCAN+rVV10", "program": "dft", "energy_above_hull_meV_per_atom": 107, "magnetic_order": "none"}, "notes_on_the_results": {"notes": ["Every transition is moved up by 0.45 eV, which makes the least direct gap 0.78 eV, as in HSE06. That is also its band gap.", "The transition across r²SCAN+rVV10's least direct gap, at Γ, is allowed: its Kane energy 2|p|²/m is 1.76 eV, as a mean over polarisations (2.6 across c and 0.00 along c). That is summed over the 2 transitions within about 0.03 eV of the lowest.", "Some polarisation reaches 1 per μm at 0.81 eV, and at 1.60 eV all of them do, a spread of 0.79 eV. By axis, it is first reached at 0.81 eV across c and 1.60 eV along c. In between, the strongest absorption falls back to 1.7 per μm, at 1.59 eV.", "Up to 8 eV, the mean ε₂, smoothed by 0.1 eV, has peaks of 0.73 at 1.0 eV and 12 at 5.3 eV.", "Light of 589 nm lies above the direct gap, so the index there is the real part of a complex one, which we haven't tested and which can change fast with the wavelength. The mean index rises by 0.1189 from 656 to 486 nm, for an Abbe number of 15.0, which doesn't count, since the crystal absorbs at or near those wavelengths.", "Sunlight (AM1.5G) offers 55.5 mA/cm² above the band gap of 0.78 eV, of which a film 500 nm thick on a mirror, with no reflection at its front, absorbs 45.9. With only the radiative loss of a perfect absorber with that gap, a film's efficiency would be 21.0%. That is as uncertain as the absorption near the edge.", "The shift exceeds the gap that it corrects, so the strength of the absorption near the edge is uncertain. If p, d or f levels of Te form a band edge, spin–orbit coupling mixes them, which can shrink the spread between polarisations.", "Spin–orbit coupling, which is left out, narrows the least direct gap by 0.30 eV, and may move the onsets by as much. The absorption at 589 nm could then be much stronger. A solar cell's efficiency could be far from this one.", "The onsets share the error of HSE06's gap. In our tests on 27 semiconductors to which it gave under 1 eV, HSE06 missed the measured gap by 0.2 eV on average.", "The remaining notes are on the crystal's structure and ground state.", "In r²SCAN+rVV10, a gap as narrow as this crystal's is often half the real one, or less."]}, "run_times": {"this_property": ["HSE06 single point (4 atoms, 196 k-points): 15 s on 16 vCPUs (AMD EPYC).", "r²SCAN+rVV10 single point with independent-particle optics (4 atoms, 320 k-points, 53 bands, k·p interpolation between the k-points): 28 s on 4 vCPUs (AMD EPYC).", "r²SCAN+rVV10 single point with independent-particle optics (4 atoms, 320 k-points, 1 k-point for the optics, 6 empty bands): 19 s on 4 vCPUs (AMD EPYC).", "Together these used 7.1 vCPU-minutes."]}}